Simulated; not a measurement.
{"formula": "Ca2IrPt3Si4", "space_group": "P-4m2", "property": "plasma frequency and Fermi velocity", "method": {"name": "r²SCAN", "program": "The DFT code and BoltzTraP2 26.3.1", "known_error": "In our tests on 28 metals, its plasma frequencies missed the measured ones by 13% in the median and were mostly too high, most of all in the magnets Fe and FeSn, at 1.7 and 2.6 times the measured."}, "notes": ["BoltzTraP2 interpolated the bands from 312 irreducible k-points. The sums over the Fermi surface are at 300 K, without spin–orbit coupling. The plasma frequency is Drude's, unscreened. All electrons are taken to have one mean free path λ, which isn't calculated. Correlations that make electrons heavier are left out."], "structure": {"cell": {"a": 4.093, "c": 10.166}, "sites": [["Ca", "2g", 0, 0.5, 0.2534], ["Ir", "1a", 0, 0, 0], ["Pt", "1b", 0.5, 0.5, 0], ["Pt", "2g", 0, 0.5, 0.6298], ["Si", "1c", 0.5, 0.5, 0.5], ["Si", "1d", 0, 0, 0.5], ["Si", "2g", 0, 0.5, 0.8677]], "relaxed_in": "r²SCAN", "starting_structure": "a calculated one from the Alexandria database"}, "values": {"plasma_frequency_eV": 4.28, "rms_fermi_velocity_1e5_m_per_s": 6.46, "resistivity_times_mean_free_path_1e-16_ohm_m2": 17.7, "lowest_plasma_frequency_eV": 1.8, "highest_plasma_frequency_eV": 5.08, "resistivity_times_mean_free_path_along_best_axis_1e-16_ohm_m2": 12.5, "resistivity_times_mean_free_path_along_worst_axis_1e-16_ohm_m2": 111}, "ground_state": {"method": "r²SCAN", "program": "dft", "energy_above_hull_meV_per_atom": 0, "magnetic_order": "none"}, "notes_on_the_results": {"notes": ["The plasma frequency is 5.08 eV in the ab plane and 1.80 along c, with a root mean square of 4.28. On their own k-mesh, these sums have 0.29 states per eV and atom at the Fermi level.", "The resistivity times λ is 12.5 × 10⁻¹⁶ Ω m² in the ab plane and 111 along c, with a harmonic mean of 17.7."]}, "run_times": {"this_property": ["r²SCAN single point with band energies (10 atoms, 256 k-points, bands at 56 k-points): 31 s on 4 vCPUs (AMD EPYC).", "r²SCAN single point with band energies, 4 runs (10 atoms, 256 k-points): from 14 s (bands at 135 k-points) to 30 s (bands at 320 k-points) on 16 vCPUs (AMD EPYC), summing to 87 s.", "BoltzTraP2, band interpolation and Boltzmann transport, 3 runs (10 atoms, 7 bands): from 4 s (56 irreducible k-points) to 5 s (312 irreducible k-points) on 4 vCPUs (Intel Xeon), summing to 13 s.", "Together these used 26 vCPU-minutes."]}}